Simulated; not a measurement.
{"formula": "Mo3Rh3Pt2", "space_group": "Pmmm", "property": "orbital make-up of the electronic states", "method": {"name": "r²SCAN, with Löwdin's projections of the states", "program": "our DFT code", "known_error": "In our tests on 61 crystals, our DFT code and VASP agreed within 0.05 eV on a centre and 1 point on a share nine times in ten, but another choice of orbitals often changes a share by 10 to 60% of itself, and typically moves a centre by 0.1 eV, or by 0.3 for an early metal's d and 0.7 for a metal's p."}, "notes": ["Our DFT code projects the states on free atoms' orbitals, made orthogonal by Löwdin's method, and our own script averages over energy, so counts and shares are approximate.", "A shell's centre is the mean energy of the middle 80% of its filled states, over all its element's atoms, and its marks are the means around their 10% and 90% points. Its count includes its share of the bonds, so a formally empty shell has one too.", "Energies are from the Fermi level, and states are counted down to −12 eV, or −17 for Mo 4d. A shell may have gaps between its marks, so its centre is a mean and needn't be a level. Weight in a distant band can pull a mark far out, and the centre too.", "Densities of states are of both spins, and are converged to about 5%, except beside narrow peaks and in dips. Those at the Fermi level are averaged over about 0.1 eV, so beside a steep edge they take in its tail.", "The rest of the states lies in shells that aren't named, such as most elements' outer s, or in no orbital, as between the atoms. Most metals' empty p shells aren't projected on, so their neighbours' counts and shares take in part of that weight.", "These states are calculated without spin–orbit coupling, which would split Pt 5d."], "values": {"filled_shells": {"Mo 4d": {"electrons_per_atom": 5.1, "centre_eV": -3.16, "lower_mark_eV": -6.0, "upper_mark_eV": -0.7}, "Rh 4d": {"electrons_per_atom": 8.2, "centre_eV": -3.25, "lower_mark_eV": -5.8, "upper_mark_eV": -1.1}, "Pt 5d": {"electrons_per_atom": 8.8, "centre_eV": -4.46, "lower_mark_eV": -6.1, "upper_mark_eV": -1.8}}, "states_at_the_fermi_level_per_eV_per_atom": 0.78, "mean_states_per_eV_per_atom_in_ranges_from_the_fermi_level": {"−1.5 to 0 eV": 0.76, "−0.3 to 0 eV": 0.62, "0 to 0.3 eV": 0.97, "0 to 1.5 eV": 1.04}, "shares_at_the_fermi_level_percent": {"Mo 4d": 49, "Rh 4d": 33, "Pt 5d": 12, "the rest": 6}, "states_at_the_fermi_level_per_eV_per_atom_of_its_element": {"Mo 4d": 1.02, "Rh 4d": 0.68, "Pt 5d": 0.38}}, "structure": {"cell": {"a": 3.859, "b": 3.981, "c": 7.611}, "sites": [["Mo", "1a", 0, 0, 0], ["Mo", "2s", 0.5, 0, 0.2477], ["Rh", "1c", 0, 0, 0.5], ["Rh", "1f", 0.5, 0.5, 0], ["Rh", "1h", 0.5, 0.5, 0.5], ["Pt", "2r", 0, 0.5, 0.25]], "relaxed_in": "r²SCAN", "starting_structure": "a calculated one from the Alexandria database"}, "ground_state": {"method": "r²SCAN", "program": "our DFT code", "energy_above_hull_meV_per_atom": 63, "magnetic_order": "none"}, "notes_on_the_results": {"notes": ["Within 1.5 eV of the Fermi level the density of states, per eV and atom and averaged over about 0.1 eV, is highest (1.33) at +0.65 eV. Within 1.5 eV of the Fermi level it is lowest (0.58) at −0.80 eV."]}, "run_times": {"this_property": ["Our DFT code, r²SCAN single point with density of states (8 atoms, 405 k-points, 2,601-point k-mesh for the density of states): 18 s on 16 vCPUs (AMD EPYC)."]}}